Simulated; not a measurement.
{"formula": "Zn2VN3", "space_group": "Cmc2_1", "property": "spin–orbit splittings at the band edges", "method": {"name": "r²SCAN with spin–orbit coupling", "program": "dft", "known_error": "In our tests on 11 semiconductors with no atom heavier than tellurium, r²SCAN's split-off energies were typically 5% under the measured ones (in Carrier and Wei, arXiv:cond-mat/0403409), while its gaps are usually too narrow, and its spin splittings have had only one test against measurement (Sakano et al., arXiv:1205.3005)."}, "notes": ["The bands, and so the gap, were made self-consistent with spin–orbit coupling, with no atom moved.", "Coordinates of k are in the reciprocal axes of the conventional cell.", "The remaining notes are on the crystal's structure and ground state.", "The gap in r²SCAN is typically 20 to 30% too narrow, by our tests."], "structure": {"cell": {"a": 9.475, "b": 5.555, "c": 5.225}, "sites": [["Zn", "8b", 0.1665, 0.1642, 0], ["V", "4a", 0, 0.337, 0.4885], ["N", "4a", 0, 0.3548, 0.8453], ["N", "8b", 0.1524, 0.1803, 0.3869]], "relaxed_in": "r²SCAN", "starting_structure": "a calculated one from the Materials Project"}, "values": {"r²SCAN_gap_without_the_coupling_eV": 1.47, "r²SCAN_gap_with_the_coupling_eV": 1.46, "valence_top_at": "near k = (0, 0.61, 0)", "conduction_bottom_at": "zone-boundary point k = (1, 0, 0)", "valence_spin_splitting_meV": 14, "conduction_spin_splitting_meV": 0, "conduction_spin_splitting_coefficient_α_eV_Å": "under 0.05"}, "measured": ["Measured on VZn2N3 (alloy, P63mc): band gap 2.15 eV (film, optical transmittance edge)."], "ground_state": {"method": "r²SCAN", "program": "dft", "energy_above_hull_meV_per_atom": 0, "magnetic_order": "none"}, "notes_on_the_results": {"notes": ["Without the coupling, neither edge is a threefold level that lies clear of the other bands, so no split-off energy is given.", "Spins at the valence edge: the band's two branches lie 14 meV apart, with their spins along [1 0 0]. The edge is a valley away from the k-points at which time reversal makes them meet, so it has no linear coefficient.", "Spins at the conduction edge: the band's two branches lie within 1 meV of each other. Near the zone-boundary point k = (1, 0, 0) they have no splitting that is linear in k, or one with a coefficient under 0.05 eV Å. The fit gives about 0.009, which is too small to be resolved here."]}, "run_times": {"this_property": ["r²SCAN+SOC single point with band energies (12 atoms, 72 k-points, with a search for the band edges over many further k-points): 20 s on 16 vCPUs (AMD EPYC)."]}}